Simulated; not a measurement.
{"formula": "AgInO2", "space_group": "R-3m", "property": "quasiparticle band gap", "method": {"name": "G₀W₀ from r²SCAN with the DFT code's correction for the incomplete basis, without phonons or spin–orbit coupling, but for the values that name the coupling", "program": "The DFT code, with the basis correction from", "known_error": "In our tests on 29 compounds of Ag, G₀W₀ from r²SCAN with the basis correction and the self-energy's diagonal alone missed 16 measured band gaps by 0.2 eV on average (by 7% in the median) and by 0.4 at worst, and was too wide in 4 and too narrow in 12. It lay from 0.27 eV below to 0.70 eV above the 13 measured optical gaps, which excitons can lower, and differed from them by 9% in the median. Spin–orbit coupling was included in those tests."}, "notes": ["For the gap with spin–orbit coupling, each band edge is moved as the coupling moves it in r²SCAN.", "Excitons absorb light below this gap: by some tens of meV in a covalent semiconductor, by up to several tenths of an eV in an oxide, and by 1 to 4 eV where molecular ions or separate groups, such as NO₂⁻ or VO₄³⁻, hold them.", "Coordinates of k are in the reciprocal axes of the conventional cell."], "values": {"band_gap_eV": 1.99, "gap_type": "indirect", "valence_top_at": "near k = (0.21, 0.4, 1)", "conduction_bottom_at": "Γ", "least_direct_gap_eV": 2.75, "least_direct_gap_at": "Γ", "numerical_error_eV": 0.25, "quasiparticle_weight_at_valence_top": 0.76, "quasiparticle_weight_at_conduction_bottom": 0.81, "gap_between_the_same_states_in_r²SCAN_eV": 0.73, "gap_between_the_same_states_with_bare_exchange_eV": 8.3, "band_gap_with_spin_orbit_eV": 1.98, "least_direct_gap_with_spin_orbit_eV": 2.72}, "measured": ["Measured: band gap 2.1 eV (3-layer polytype, powder, diffuse reflectance).", "Measured: band gap 1.92 eV (α, delafossite).", "Measured: band gap 1.9 eV (α, delafossite).", "Measured: smallest direct gap 3.0 eV (3-layer polytype, powder, diffuse reflectance)."], "structure": {"cell": {"a": 3.284, "c": 18.951}, "sites": [["Ag", "3a", 0, 0, 0], ["In", "3b", 0, 0, 0.5], ["O", "6c", 0, 0, 0.11]], "relaxed_in": "r²SCAN", "starting_structure": "a measured one from the Crystallography Open Database"}, "ground_state": {"method": "r²SCAN", "program": "dft", "energy_above_hull_meV_per_atom": 0, "band_gap_eV": 0.73, "magnetic_order": "none"}, "notes_on_the_results": {"notes": ["On 400 k-points, with the screening and the empty bands cut off at 100 eV, G₀W₀'s gap is an unconverged 1.61 eV between the final edge states. Extrapolating the mesh, from 196 and 400 points, changes that by −0.01 eV. The DFT code's own correction for the incomplete basis, taken from two further runs on that finer mesh, one without it and one with it and with the program's own choice of bands and screening cutoff, changes it by +0.38 eV. An edge lies between the mesh's points, where the correction is interpolated. The numerical error is about ±0.25 eV, mostly from the basis. The basis's share of that error isn't measured for this crystal, but is taken as 40% of the correction, and at least 0.25 eV.", "G₀W₀ more than doubles r²SCAN's gap, so it depends more than usual on that start. In our tests on 14 such crystals (with an extrapolated basis), a start from HSE06 gave 0.1 to 1.3 eV more, with a median of 0.45.", "The compact d levels of Ag converge very slowly with the basis in GW, so where they form a band edge, the gap rests on the DFT code's correction for that basis, and may be off by a few tenths of an eV.", "Spin–orbit coupling changes r²SCAN's gap by under 0.02 eV.", "As is usual, this G₀W₀ takes only the self-energy's diagonal, and linearises the quasiparticle equation. The weights Z are from the runs without the basis correction.", "The DFT code gives the quasiparticle levels and their correction for the basis, and our own scripts extrapolate them in k-points and interpolate them onto a denser mesh of k-points."]}, "run_times": {"this_property": ["G₀W₀@r²SCAN quasiparticle energies with their ground state (4 atoms, 196 k-points, 156 bands, 100 eV screening cutoff): 3.3 min on 4 vCPUs (AMD EPYC).", "G₀W₀@r²SCAN quasiparticle energies with their ground state (4 atoms, 400 k-points, 156 bands, 100 eV screening cutoff): 11 min on 16 vCPUs (AMD EPYC).", "r²SCAN single point with band energies, 2 runs (4 atoms, 400 k-points): 3 s (bands at 2 k-points) and 7 s (bands at 69 k-points) on 4 vCPUs.", "G₀W₀@r²SCAN quasiparticle energies without the basis correction, with their ground state (4 atoms, 400 k-points, 156 bands, 100 eV screening cutoff): 47 s on 4 vCPUs (Intel Xeon).", "G₀W₀@r²SCAN quasiparticle energies with the basis correction, with their ground state (4 atoms, 400 k-points, 113 bands, 100 eV screening cutoff): 49 s on 4 vCPUs (Intel Xeon).", "r²SCAN+SOC single point with band energies (4 atoms, 256 k-points, with a search for the band edges): 29 s on 4 vCPUs (AMD EPYC).", "Together these used 3.2 vCPU-hours."]}}